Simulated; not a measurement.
{"material": "amorphous Al₂Hf₂O₇ on 4H-SiC", "family": "amorphous insulators on GaN and silicon carbide", "design": {"channel": "4H-SiC", "host": "Hf", "guest": "Al", "share": 0.5, "nitrogen": 0}, "what": "one periodic stack of amorphous Al₂Hf₂O₇ and 4H-SiC(0001), with two interfaces", "formula": "Al18Hf18C120H24O75Si120", "method": "Quenched from the melt with the learned potential PET-MAD, and partly relaxed in r²SCAN with the channel's inner planes held. The barriers use this stack's line-up, HSE06 edges for the channel, and dielectric-dependent PBE0 edges for the vibrating glass. The channel is two mirrored halves, whose backs are capped with hydrogen and face each other across a gap.", "check_against_measurements": {"summary": "Barriers for holes were compared with 18 photoemission values from three groups, mostly of simple oxides on GaN. A change of insulator within one group's values was 0.63 eV off, against 1.03 eV for predicting no change, but among the metal oxides alone it was hardly better than predicting no change. Barriers for electrons failed the same check (1.6 eV off, no better than no change), and oxynitrides, the interface's own dipole and the other properties are unchecked.", "properties": {"barrier for holes": {"bar": "missed, with an error in a change of 0.63 eV, where 0.5 was allowed and predicting no change gives 1.03", "least_change_taken_as_resolved": "0.65 eV"}}, "failed": {"barrier for electrons": "an error in a change of 1.63 eV, against a bar of 0.50 and 1.60 for predicting no change"}}, "known_limit": "Against 12 measured cases on GaN and SiC, ten of this method's conduction edges were within about 0.8 eV, as often high as low. MgO's was about 3 eV too low, and that of an oxide of Al and Ti 1.5 eV too high. So a change in the barrier for electrons between insulators was no better than predicting none.", "caveats": ["By our own rule, a cell is partly crystallised if its cations' strongest Bragg peak is over half a perfect crystal's. Glassy ones have 0.15 to 0.4 of it, and some lie between.", "The hybrid's gaps of these glasses can miss those of real films by about 2 eV either way. Silica's is 9.9 eV against a measured 8.9 (Afanas'ev and Stesmans, 2000), and MgO's barriers on GaN are 2.3 eV for holes and 0.1 for electrons, against a measured 1.2 and 2.8 (Supardan and colleagues, 2019)."], "against_photoemission": "In this design's mean, the insulator's conduction edge over the channel's valence edge is within 0.1 eV of one group's measured value, and the barrier for holes is 0.73 eV above one group's measured value.", "quench_ps": 13.8, "partly_crystallised": false, "strongest_bragg_peak_of_the_cations": 0.265, "barriers_ev": {"electrons": 1.106, "holes": 2.4}, "r2scan_gap_at_one_k_point_ev": 3.041, "largest_force_left_ev_angstrom": 0.184, "structure_from_learned_potential": {"lattice_angstrom": [[9.228, 5.328, 0.0], [-9.228, 5.328, 0.0], [0.0, 0.0, 43.345]], "sites_fractional": [["Si", 0.9985, 0.5063, 0.6332], ["Si", 0.1709, 0.8396, 0.6321], ["Si", 0.9988, 0.0046, 0.6308], ["Si", 0.1664, 0.338, 0.6324], ["Si", 0.3334, 0.6739, 0.6334], ["Si", 0.3298, 0.1714, 0.6335], ["Si", 0.498, 0.5068, 0.6326], ["Si", 0.6679, 0.8412, 0.6316], ["Si", 0.5008, 0.0049, 0.6329], ["Si", 0.6656, 0.3368, 0.6327], ["Si", 0.8318, 0.669, 0.6312], ["Si", 0.8334, 0.173, 0.6312], ["C", 0.1666, 0.6711, 0.6183], ["C", 0.3353, 0.0067, 0.618], ["C", 0.166, 0.1714, 0.6171], ["C", 0.3334, 0.5064, 0.6182], ["C", 0.5009, 0.8383, 0.6178], ["C", 0.4977, 0.3382, 0.6194], ["C", 0.6662, 0.6719, 0.6181], ["C", 0.8327, 0.0047, 0.6171], ["C", 0.665, 0.1706, 0.6177], ["C", 0.8316, 0.5035, 0.6172], ["C", 0.0003, 0.835, 0.618], ["C", 0.0006, 0.3398, 0.6183], ["Si", 0.1666, 0.6673, 0.5745], ["Si", 0.3339, 0.0014, 0.5744], ["Si", 0.1668, 0.1676, 0.5741], ["Si", 0.3334, 0.5012, 0.5745], ["Si", 0.5, 0.8341, 0.5743], ["Si", 0.4992, 0.3339, 0.5748], ["Si", 0.6663, 0.6673, 0.5741], ["Si", 0.833, 0.0008, 0.5738], ["Si", 0.6659, 0.1671, 0.5743], ["Si", 0.8332, 0.5005, 0.5741], ["Si", 0.0003, 0.8331, 0.5742], ["Si", 0.0002, 0.3346, 0.5745], ["C", 0.1667, 0.5, 0.5598], ["C", 0.3333, 0.8333, 0.5598], ["C", 0.1667, 1.0, 0.5598], ["C", 0.3333, 0.3333, 0.5598], ["C", 0.5, 0.6667, 0.5598], ["C", 0.5, 0.1667, 0.5598], ["C", 0.6667, 0.5, 0.5598], ["C", 0.8333, 0.8333, 0.5598], ["C", 0.6667, 1.0, 0.5598], ["C", 0.8333, 0.3333, 0.5598], ["C", 0.0, 0.6667, 0.5598], ["C", 0.0, 0.1667, 0.5598], ["Si", 0.1667, 0.5, 0.5161], ["Si", 0.3333, 0.8333, 0.5161], ["Si", 0.1667, 1.0, 0.5161], ["Si", 0.3333, 0.3333, 0.5161], ["Si", 0.5, 0.6667, 0.5161], ["Si", 0.5, 0.1667, 0.5161], ["Si", 0.6667, 0.5, 0.5161], ["Si", 0.8333, 0.8333, 0.5161], ["Si", 0.6667, 1.0, 0.5161], ["Si", 0.8333, 0.3333, 0.5161], ["Si", 0.0, 0.6667, 0.5161], ["Si", 0.0, 0.1667, 0.5161], ["C", 0.1667, 0.6667, 0.5015], ["C", 0.3333, 0.0, 0.5015], ["C", 0.1667, 0.1667, 0.5015], ["C", 0.3333, 0.5, 0.5015], ["C", 0.5, 0.8333, 0.5015], ["C", 0.5, 0.3333, 0.5015], ["C", 0.6667, 0.6667, 0.5015], ["C", 0.8333, 0.0, 0.5015], ["C", 0.6667, 0.1667, 0.5015], ["C", 0.8333, 0.5, 0.5015], ["C", 0.0, 0.8333, 0.5015], ["C", 0.0, 0.3333, 0.5015], ["Si", 0.1667, 0.6667, 0.458], ["Si", 0.3333, 0.0, 0.458], ["Si", 0.1667, 0.1667, 0.458], ["Si", 0.3333, 0.5, 0.458], ["Si", 0.5, 0.8333, 0.458], ["Si", 0.5, 0.3333, 0.458], ["Si", 0.6667, 0.6667, 0.458], ["Si", 0.8333, 0.0, 0.458], ["Si", 0.6667, 0.1667, 0.458], ["Si", 0.8333, 0.5, 0.458], ["Si", 0.0, 0.8333, 0.458], ["Si", 0.0, 0.3333, 0.458], ["C", 1.0, 0.5, 0.4436], ["C", 0.1667, 0.8333, 0.4436], ["C", 0.0, 0.0, 0.4436], ["C", 0.1667, 0.3333, 0.4436], ["C", 0.3333, 0.6667, 0.4436], ["C", 0.3333, 0.1667, 0.4436], ["C", 0.5, 0.5, 0.4436], ["C", 0.6667, 0.8333, 0.4436], ["C", 0.5, 1.0, 0.4436], ["C", 0.6667, 0.3333, 0.4436], ["C", 0.8333, 0.6667, 0.4436], ["C", 0.8333, 0.1667, 0.4436], ["Si", 1.0, 0.5, 0.3999], ["Si", 0.1667, 0.8333, 0.3999], ["Si", 0.0, 0.0, 0.3999], ["Si", 0.1667, 0.3333, 0.3999], ["Si", 0.3333, 0.6667, 0.3999], ["Si", 0.3333, 0.1667, 0.3999], ["Si", 0.5, 0.5, 0.3999], ["Si", 0.6667, 0.8333, 0.3999], ["Si", 0.5, 1.0, 0.3999], ["Si", 0.6667, 0.3333, 0.3999], ["Si", 0.8333, 0.6667, 0.3999], ["Si", 0.8333, 0.1667, 0.3999], ["C", 0.1667, 0.6667, 0.3853], ["C", 0.3333, 0.0, 0.3853], ["C", 0.1667, 0.1667, 0.3853], ["C", 0.3333, 0.5, 0.3853], ["C", 0.5, 0.8333, 0.3853], ["C", 0.5, 0.3333, 0.3853], ["C", 0.6667, 0.6667, 0.3853], ["C", 0.8333, 0.0, 0.3853], ["C", 0.6667, 0.1667, 0.3853], ["C", 0.8333, 0.5, 0.3853], ["C", 0.0, 0.8333, 0.3853], ["C", 0.0, 0.3333, 0.3853], ["H", 0.1667, 0.6667, 0.3606], ["H", 0.3333, 0.0, 0.3606], ["H", 0.1667, 0.1667, 0.3606], ["H", 0.3333, 0.5, 0.3606], ["H", 0.5, 0.8333, 0.3606], ["H", 0.5, 0.3333, 0.3606], ["H", 0.6667, 0.6667, 0.3606], ["H", 0.8333, 0.0, 0.3606], ["H", 0.6667, 0.1667, 0.3606], ["H", 0.8333, 0.5, 0.3606], ["H", 0.0, 0.8333, 0.3606], ["H", 0.0, 0.3333, 0.3606], ["Si", 0.0015, 0.5, 0.9995], ["Si", 0.1697, 0.8361, 0.9998], ["Si", 0.0006, 0.9967, 1.0], ["Si", 0.1698, 0.331, 0.0009], ["Si", 0.334, 0.6643, 0.0005], ["Si", 0.3353, 0.1664, 0.001], ["Si", 0.4968, 0.4929, 0.9981], ["Si", 0.6659, 0.8303, 0.0004], ["Si", 0.5008, 0.9995, 0.0015], ["Si", 0.6687, 0.3326, 0.9991], ["Si", 0.8354, 0.6647, 0.9996], ["Si", 0.8337, 0.1669, 1.0], ["C", 0.1671, 0.6667, 0.0138], ["C", 0.3353, 0.0006, 0.0152], ["C", 0.1668, 0.164, 0.0147], ["C", 0.3343, 0.4977, 0.0146], ["C", 0.5009, 0.8322, 0.0149], ["C", 0.5028, 0.3321, 0.0144], ["C", 0.6657, 0.6626, 0.0132], ["C", 0.8334, 0.9992, 0.0138], ["C", 0.6683, 0.1669, 0.0145], ["C", 0.8343, 0.4987, 0.014], ["C", 0.0003, 0.8312, 0.0146], ["C", 0.0022, 0.3325, 0.0142], ["Si", 0.1665, 0.6666, 0.0577], ["Si", 0.3336, 0.0002, 0.0585], ["Si", 0.1665, 0.1661, 0.0583], ["Si", 0.3337, 0.4996, 0.0581], ["Si", 0.5002, 0.8331, 0.0583], ["Si", 0.5009, 0.3334, 0.0579], ["Si", 0.6662, 0.6655, 0.0575], ["Si", 0.8333, 1.0, 0.0579], ["Si", 0.667, 0.167, 0.0582], ["Si", 0.8334, 0.4999, 0.0578], ["Si", 0.9999, 0.8328, 0.058], ["Si", 0.0005, 0.3333, 0.0581], ["C", 0.1667, 0.5, 0.0725], ["C", 0.3333, 0.8333, 0.0725], ["C", 0.1667, 1.0, 0.0725], ["C", 0.3333, 0.3333, 0.0725], ["C", 0.5, 0.6667, 0.0725], ["C", 0.5, 0.1667, 0.0725], ["C", 0.6667, 0.5, 0.0725], ["C", 0.8333, 0.8333, 0.0725], ["C", 0.6667, 1.0, 0.0725], ["C", 0.8333, 0.3333, 0.0725], ["C", 0.0, 0.6667, 0.0725], ["C", 0.0, 0.1667, 0.0725], ["Si", 0.1667, 0.5, 0.1162], ["Si", 0.3333, 0.8333, 0.1162], ["Si", 0.1667, 1.0, 0.1162], ["Si", 0.3333, 0.3333, 0.1162], ["Si", 0.5, 0.6667, 0.1162], ["Si", 0.5, 0.1667, 0.1162], ["Si", 0.6667, 0.5, 0.1162], ["Si", 0.8333, 0.8333, 0.1162], ["Si", 0.6667, 1.0, 0.1162], ["Si", 0.8333, 0.3333, 0.1162], ["Si", 0.0, 0.6667, 0.1162], ["Si", 0.0, 0.1667, 0.1162], ["C", 0.1667, 0.6667, 0.1307], ["C", 0.3333, 0.0, 0.1307], ["C", 0.1667, 0.1667, 0.1307], ["C", 0.3333, 0.5, 0.1307], ["C", 0.5, 0.8333, 0.1307], ["C", 0.5, 0.3333, 0.1307], ["C", 0.6667, 0.6667, 0.1307], ["C", 0.8333, 0.0, 0.1307], ["C", 0.6667, 0.1667, 0.1307], ["C", 0.8333, 0.5, 0.1307], ["C", 0.0, 0.8333, 0.1307], ["C", 0.0, 0.3333, 0.1307], ["Si", 0.1667, 0.6667, 0.1743], ["Si", 0.3333, 0.0, 0.1743], ["Si", 0.1667, 0.1667, 0.1743], ["Si", 0.3333, 0.5, 0.1743], ["Si", 0.5, 0.8333, 0.1743], ["Si", 0.5, 0.3333, 0.1743], ["Si", 0.6667, 0.6667, 0.1743], ["Si", 0.8333, 0.0, 0.1743], ["Si", 0.6667, 0.1667, 0.1743], ["Si", 0.8333, 0.5, 0.1743], ["Si", 0.0, 0.8333, 0.1743], ["Si", 0.0, 0.3333, 0.1743], ["C", 1.0, 0.5, 0.1887], ["C", 0.1667, 0.8333, 0.1887], ["C", 0.0, 0.0, 0.1887], ["C", 0.1667, 0.3333, 0.1887], ["C", 0.3333, 0.6667, 0.1887], ["C", 0.3333, 0.1667, 0.1887], ["C", 0.5, 0.5, 0.1887], ["C", 0.6667, 0.8333, 0.1887], ["C", 0.5, 1.0, 0.1887], ["C", 0.6667, 0.3333, 0.1887], ["C", 0.8333, 0.6667, 0.1887], ["C", 0.8333, 0.1667, 0.1887], ["Si", 1.0, 0.5, 0.2324], ["Si", 0.1667, 0.8333, 0.2324], ["Si", 0.0, 0.0, 0.2324], ["Si", 0.1667, 0.3333, 0.2324], ["Si", 0.3333, 0.6667, 0.2324], ["Si", 0.3333, 0.1667, 0.2324], ["Si", 0.5, 0.5, 0.2324], ["Si", 0.6667, 0.8333, 0.2324], ["Si", 0.5, 1.0, 0.2324], ["Si", 0.6667, 0.3333, 0.2324], ["Si", 0.8333, 0.6667, 0.2324], ["Si", 0.8333, 0.1667, 0.2324], ["C", 0.1667, 0.6667, 0.2469], ["C", 0.3333, 0.0, 0.2469], ["C", 0.1667, 0.1667, 0.2469], ["C", 0.3333, 0.5, 0.2469], ["C", 0.5, 0.8333, 0.2469], ["C", 0.5, 0.3333, 0.2469], ["C", 0.6667, 0.6667, 0.2469], ["C", 0.8333, 0.0, 0.2469], ["C", 0.6667, 0.1667, 0.2469], ["C", 0.8333, 0.5, 0.2469], ["C", 0.0, 0.8333, 0.2469], ["C", 0.0, 0.3333, 0.2469], ["H", 0.1667, 0.6667, 0.2716], ["H", 0.3333, 0.0, 0.2716], ["H", 0.1667, 0.1667, 0.2716], ["H", 0.3333, 0.5, 0.2716], ["H", 0.5, 0.8333, 0.2716], ["H", 0.5, 0.3333, 0.2716], ["H", 0.6667, 0.6667, 0.2716], ["H", 0.8333, 0.0, 0.2716], ["H", 0.6667, 0.1667, 0.2716], ["H", 0.8333, 0.5, 0.2716], ["H", 0.0, 0.8333, 0.2716], ["H", 0.0, 0.3333, 0.2716], ["Hf", 0.7799, 0.5043, 0.9249], ["Hf", 0.1814, 0.0676, 0.8672], ["O", 0.6771, 0.3487, 0.6699], ["O", 0.8063, 0.5113, 0.7262], ["Hf", 0.288, 0.0067, 0.9296], ["O", 0.5049, 0.5295, 0.6716], ["O", 0.1647, 0.4515, 0.8106], ["O", 0.6232, 0.9116, 0.7735], ["Al", 0.5703, 0.2307, 0.8794], ["Hf", 0.5046, 0.7227, 0.7501], ["Hf", 0.29, 0.6654, 0.8258], ["O", 0.1415, 0.2343, 0.8515], ["O", 0.6678, 0.6995, 0.728], ["Al", 0.6572, 0.163, 0.9368], ["Al", 0.0278, 0.0868, 0.7404], ["O", 0.1332, 0.8937, 0.8953], ["O", 0.5357, 0.0615, 0.8096], ["O", 0.3504, 0.3218, 0.7954], ["Hf", 0.3671, 0.228, 0.7586], ["O", 0.194, 0.0177, 0.778], ["O", 0.0264, 0.4622, 0.7504], ["O", 0.3466, 0.6696, 0.9633], ["O", 0.494, 0.8273, 0.8351], ["O", 0.5502, 0.7475, 0.8998], ["Al", 0.1515, 0.0022, 0.6847], ["O", 0.6048, 0.0735, 0.8657], ["O", 0.0103, 0.1102, 0.7821], ["O", 0.8769, 0.9758, 0.899], ["O", 0.3861, 0.112, 0.8583], ["O", 0.5072, 0.0046, 0.9634], ["O", 0.8365, 0.6631, 0.9613], ["O", 0.318, 0.566, 0.7295], ["Al", 0.9358, 0.405, 0.8848], ["O", 0.1806, 0.3473, 0.6696], ["O", 0.1664, 0.3254, 0.9617], ["O", 0.2518, 0.819, 0.8459], ["O", 0.825, 0.1657, 0.6684], ["O", 0.3122, 0.7118, 0.7784], ["O", 0.8086, 0.6529, 0.6709], ["Al", 0.0304, 0.961, 0.7974], ["O", 0.5059, 0.8811, 0.7217], ["Hf", 0.5737, 0.5766, 0.8787], ["Al", 0.6358, 0.383, 0.8117], ["Al", 0.4334, 0.4824, 0.8142], ["O", 0.5002, 0.9927, 0.671], ["O", 0.7527, 0.668, 0.9078], ["O", 0.1633, 0.5729, 0.8679], ["Hf", 0.6985, 0.9421, 0.878], ["O", 0.3145, 0.8228, 0.9102], ["O", 0.6546, 0.0081, 0.9188], ["O", 0.7852, 0.509, 0.7883], ["Hf", 0.8217, 0.665, 0.7585], ["O", 0.0435, 0.9511, 0.836], ["O", 0.1945, 0.2414, 0.7331], ["Al", 0.3288, 0.3219, 0.9387], ["O", 0.4683, 0.3887, 0.7289], ["O", 0.0474, 0.3577, 0.9083], ["O", 0.9973, 0.4839, 0.9617], ["Al", 0.4352, 0.9749, 0.8433], ["O", 0.0241, 0.7471, 0.763], ["Al", 0.1822, 0.8961, 0.7468], ["Hf", 0.7112, 0.034, 0.7011], ["O", 0.192, 0.8653, 0.6705], ["O", 0.3081, 0.163, 0.6714], ["O", 0.2406, 0.1677, 0.9109], ["O", 0.3702, 0.449, 0.905], ["O", 0.3767, 0.0404, 0.7416], ["O", 0.0024, 0.9965, 0.6677], ["Hf", 0.4741, 0.8204, 0.9335], ["O", 0.9637, 0.5806, 0.8969], ["O", 0.5733, 0.2688, 0.776], ["O", 0.6049, 0.4099, 0.8947], ["O", 0.9911, 0.983, 0.9624], ["O", 0.3342, 0.692, 0.6705], ["Hf", 0.5451, 0.0523, 0.7639], ["O", 0.091, 0.9661, 0.7229], ["O", 0.8623, 0.0321, 0.724], ["O", 0.4752, 0.4647, 0.9612], ["Al", 0.1912, 0.6183, 0.7464], ["O", 0.8425, 0.8258, 0.7878], ["Hf", 0.0115, 0.2526, 0.8151], ["O", 0.6788, 0.3295, 0.9608], ["Al", 0.8246, 0.4973, 0.6865], ["O", 0.219, 0.7701, 0.7241], ["O", 0.5749, 0.4802, 0.8341], ["O", 0.7898, 0.0395, 0.8326], ["Al", 0.7232, 0.1757, 0.8319], ["O", 0.7715, 0.3092, 0.9073], ["Al", 0.0111, 0.3355, 0.9476], ["Hf", 0.684, 0.8418, 0.812], ["O", 0.6659, 0.8276, 0.9619], ["O", 0.3295, 0.1725, 0.9632], ["Al", 0.6678, 0.6816, 0.6873], ["O", 0.3838, 0.5451, 0.8477], ["O", 0.6761, 0.3094, 0.843], ["O", 0.1842, 0.8604, 0.9629], ["O", 0.7063, 0.1791, 0.7335], ["Al", 0.3507, 0.8389, 0.6928], ["Hf", 0.8231, 0.3688, 0.7581], ["Hf", 0.8325, 0.8486, 0.9347], ["O", 0.6962, 0.7636, 0.8528], ["Al", 0.1559, 0.7358, 0.8846], ["O", 0.8269, 0.2515, 0.7953], ["Hf", 0.2103, 0.4118, 0.8772], ["Hf", 0.3194, 0.4044, 0.7046], ["O", 0.8396, 0.1871, 0.9614], ["O", 0.5286, 0.6387, 0.7906], ["O", 0.4955, 0.1384, 0.9159], ["O", 0.9152, 0.3005, 0.8518], ["O", 0.9826, 0.5172, 0.6703], ["O", 0.6761, 0.8395, 0.6707]]}, "structure_after_r2scan": {"lattice_angstrom": [[9.228, 5.328, 0.0], [-9.228, 5.328, 0.0], [0.0, 0.0, 43.345]], "sites_fractional": [["Si", 0.9986, 0.5041, 0.6331], ["Si", 0.1704, 0.8369, 0.6322], ["Si", 0.9983, 0.0021, 0.631], ["Si", 0.1653, 0.3349, 0.6323], ["Si", 0.3322, 0.6707, 0.6334], ["Si", 0.329, 0.1688, 0.6334], ["Si", 0.4967, 0.5036, 0.6323], ["Si", 0.6669, 0.8376, 0.6314], ["Si", 0.5, 0.0015, 0.6332], ["Si", 0.6655, 0.3347, 0.633], ["Si", 0.8314, 0.667, 0.6311], ["Si", 0.8325, 0.17, 0.6316], ["C", 0.1661, 0.669, 0.6182], ["C", 0.3349, 0.0044, 0.6182], ["C", 0.1652, 0.1689, 0.6171], ["C", 0.3321, 0.5036, 0.6182], ["C", 0.5001, 0.8354, 0.6179], ["C", 0.4975, 0.3356, 0.6195], ["C", 0.6656, 0.6692, 0.618], ["C", 0.8323, 0.0023, 0.6173], ["C", 0.6645, 0.1683, 0.6181], ["C", 0.8314, 0.5016, 0.6173], ["C", 0.9999, 0.833, 0.6181], ["C", 0.9996, 0.3371, 0.6185], ["Si", 0.1665, 0.667, 0.5745], ["Si", 0.334, 0.0011, 0.5745], ["Si", 0.1666, 0.1672, 0.5741], ["Si", 0.3331, 0.5007, 0.5745], ["Si", 0.5, 0.8337, 0.5744], ["Si", 0.499, 0.3333, 0.5748], ["Si", 0.6662, 0.6669, 0.574], ["Si", 0.833, 0.0004, 0.5739], ["Si", 0.6658, 0.1667, 0.5745], ["Si", 0.8332, 0.5002, 0.5741], ["Si", 0.0002, 0.8326, 0.5742], ["Si", 1.0, 0.3341, 0.5746], ["C", 0.1667, 0.5, 0.5598], ["C", 0.3333, 0.8333, 0.5598], ["C", 0.1667, 1.0, 0.5598], ["C", 0.3333, 0.3333, 0.5598], ["C", 0.5, 0.6667, 0.5598], ["C", 0.5, 0.1667, 0.5598], ["C", 0.6667, 0.5, 0.5598], ["C", 0.8333, 0.8333, 0.5598], ["C", 0.6667, 1.0, 0.5598], ["C", 0.8333, 0.3333, 0.5598], ["C", 0.0, 0.6667, 0.5598], ["C", 0.0, 0.1667, 0.5598], ["Si", 0.1667, 0.5, 0.5161], ["Si", 0.3333, 0.8333, 0.5161], ["Si", 0.1667, 1.0, 0.5161], ["Si", 0.3333, 0.3333, 0.5161], ["Si", 0.5, 0.6667, 0.5161], ["Si", 0.5, 0.1667, 0.5161], ["Si", 0.6667, 0.5, 0.5161], ["Si", 0.8333, 0.8333, 0.5161], ["Si", 0.6667, 1.0, 0.5161], ["Si", 0.8333, 0.3333, 0.5161], ["Si", 0.0, 0.6667, 0.5161], ["Si", 0.0, 0.1667, 0.5161], ["C", 0.1667, 0.6667, 0.5015], ["C", 0.3333, 0.0, 0.5015], ["C", 0.1667, 0.1667, 0.5015], ["C", 0.3333, 0.5, 0.5015], ["C", 0.5, 0.8333, 0.5015], ["C", 0.5, 0.3333, 0.5015], ["C", 0.6667, 0.6667, 0.5015], ["C", 0.8333, 0.0, 0.5015], ["C", 0.6667, 0.1667, 0.5015], ["C", 0.8333, 0.5, 0.5015], ["C", 0.0, 0.8333, 0.5015], ["C", 0.0, 0.3333, 0.5015], ["Si", 0.1667, 0.6667, 0.458], ["Si", 0.3333, 0.0, 0.458], ["Si", 0.1667, 0.1667, 0.458], ["Si", 0.3333, 0.5, 0.458], ["Si", 0.5, 0.8333, 0.458], ["Si", 0.5, 0.3333, 0.458], ["Si", 0.6667, 0.6667, 0.458], ["Si", 0.8333, 0.0, 0.458], ["Si", 0.6667, 0.1667, 0.458], ["Si", 0.8333, 0.5, 0.458], ["Si", 0.0, 0.8333, 0.458], ["Si", 0.0, 0.3333, 0.458], ["C", 1.0, 0.5, 0.4436], ["C", 0.1667, 0.8333, 0.4436], ["C", 0.0, 0.0, 0.4436], ["C", 0.1667, 0.3333, 0.4436], ["C", 0.3333, 0.6667, 0.4436], ["C", 0.3333, 0.1667, 0.4436], ["C", 0.5, 0.5, 0.4436], ["C", 0.6667, 0.8333, 0.4436], ["C", 0.5, 1.0, 0.4436], ["C", 0.6667, 0.3333, 0.4436], ["C", 0.8333, 0.6667, 0.4436], ["C", 0.8333, 0.1667, 0.4436], ["Si", 1.0, 0.5, 0.3999], ["Si", 0.1667, 0.8333, 0.3999], ["Si", 0.0, 0.0, 0.3999], ["Si", 0.1667, 0.3333, 0.3999], ["Si", 0.3333, 0.6667, 0.3999], ["Si", 0.3333, 0.1667, 0.3999], ["Si", 0.5, 0.5, 0.3999], ["Si", 0.6667, 0.8333, 0.3999], ["Si", 0.5, 1.0, 0.3999], ["Si", 0.6667, 0.3333, 0.3999], ["Si", 0.8333, 0.6667, 0.3999], ["Si", 0.8333, 0.1667, 0.3999], ["C", 0.1667, 0.6667, 0.3853], ["C", 0.3333, 0.0, 0.3853], ["C", 0.1667, 0.1667, 0.3853], ["C", 0.3333, 0.5, 0.3853], ["C", 0.5, 0.8333, 0.3853], ["C", 0.5, 0.3333, 0.3853], ["C", 0.6667, 0.6667, 0.3853], ["C", 0.8333, 0.0, 0.3853], ["C", 0.6667, 0.1667, 0.3853], ["C", 0.8333, 0.5, 0.3853], ["C", 0.0, 0.8333, 0.3853], ["C", 0.0, 0.3333, 0.3853], ["H", 0.1667, 0.6667, 0.3606], ["H", 0.3333, 0.0, 0.3606], ["H", 0.1667, 0.1667, 0.3606], ["H", 0.3333, 0.5, 0.3606], ["H", 0.5, 0.8333, 0.3606], ["H", 0.5, 0.3333, 0.3606], ["H", 0.6667, 0.6667, 0.3606], ["H", 0.8333, 0.0, 0.3606], ["H", 0.6667, 0.1667, 0.3606], ["H", 0.8333, 0.5, 0.3606], ["H", 0.0, 0.8333, 0.3606], ["H", 0.0, 0.3333, 0.3606], ["Si", 0.0011, 0.4986, 0.9992], ["Si", 0.1692, 0.8346, 0.9996], ["Si", 0.9991, 0.9944, 0.9998], ["Si", 0.1693, 0.3295, 0.0008], ["Si", 0.3337, 0.6628, 0.0004], ["Si", 0.3348, 0.1643, 0.001], ["Si", 0.4958, 0.4908, 0.9983], ["Si", 0.6655, 0.8288, 0.0005], ["Si", 0.5001, 0.9978, 0.0013], ["Si", 0.6678, 0.3305, 0.9989], ["Si", 0.8347, 0.663, 0.9996], ["Si", 0.8329, 0.1652, 0.0], ["C", 0.1668, 0.6653, 0.0136], ["C", 0.3349, 0.9989, 0.0151], ["C", 0.1662, 0.1624, 0.0144], ["C", 0.3335, 0.4964, 0.0146], ["C", 0.5004, 0.831, 0.0148], ["C", 0.5023, 0.3303, 0.0144], ["C", 0.6652, 0.6611, 0.0132], ["C", 0.8329, 0.9981, 0.0139], ["C", 0.6675, 0.1651, 0.0143], ["C", 0.8339, 0.497, 0.0137], ["C", 1.0, 0.8297, 0.0144], ["C", 0.0018, 0.3312, 0.0141], ["Si", 0.1662, 0.6664, 0.0576], ["Si", 0.3336, 0.9999, 0.0583], ["Si", 0.1663, 0.1657, 0.0581], ["Si", 0.3334, 0.4993, 0.058], ["Si", 0.5001, 0.833, 0.0582], ["Si", 0.5009, 0.333, 0.0578], ["Si", 0.6659, 0.665, 0.0574], ["Si", 0.8332, 0.9998, 0.0578], ["Si", 0.6667, 0.1666, 0.058], ["Si", 0.8333, 0.4996, 0.0576], ["Si", 0.9999, 0.8325, 0.0579], ["Si", 0.0005, 0.3331, 0.0579], ["C", 0.1667, 0.5, 0.0725], ["C", 0.3333, 0.8333, 0.0725], ["C", 0.1667, 1.0, 0.0725], ["C", 0.3333, 0.3333, 0.0725], ["C", 0.5, 0.6667, 0.0725], ["C", 0.5, 0.1667, 0.0725], ["C", 0.6667, 0.5, 0.0725], ["C", 0.8333, 0.8333, 0.0725], ["C", 0.6667, 1.0, 0.0725], ["C", 0.8333, 0.3333, 0.0725], ["C", 0.0, 0.6667, 0.0725], ["C", 0.0, 0.1667, 0.0725], ["Si", 0.1667, 0.5, 0.1162], ["Si", 0.3333, 0.8333, 0.1162], ["Si", 0.1667, 1.0, 0.1162], ["Si", 0.3333, 0.3333, 0.1162], ["Si", 0.5, 0.6667, 0.1162], ["Si", 0.5, 0.1667, 0.1162], ["Si", 0.6667, 0.5, 0.1162], ["Si", 0.8333, 0.8333, 0.1162], ["Si", 0.6667, 1.0, 0.1162], ["Si", 0.8333, 0.3333, 0.1162], ["Si", 0.0, 0.6667, 0.1162], ["Si", 0.0, 0.1667, 0.1162], ["C", 0.1667, 0.6667, 0.1307], ["C", 0.3333, 0.0, 0.1307], ["C", 0.1667, 0.1667, 0.1307], ["C", 0.3333, 0.5, 0.1307], ["C", 0.5, 0.8333, 0.1307], ["C", 0.5, 0.3333, 0.1307], ["C", 0.6667, 0.6667, 0.1307], ["C", 0.8333, 0.0, 0.1307], ["C", 0.6667, 0.1667, 0.1307], ["C", 0.8333, 0.5, 0.1307], ["C", 0.0, 0.8333, 0.1307], ["C", 0.0, 0.3333, 0.1307], ["Si", 0.1667, 0.6667, 0.1743], ["Si", 0.3333, 0.0, 0.1743], ["Si", 0.1667, 0.1667, 0.1743], ["Si", 0.3333, 0.5, 0.1743], ["Si", 0.5, 0.8333, 0.1743], ["Si", 0.5, 0.3333, 0.1743], ["Si", 0.6667, 0.6667, 0.1743], ["Si", 0.8333, 0.0, 0.1743], ["Si", 0.6667, 0.1667, 0.1743], ["Si", 0.8333, 0.5, 0.1743], ["Si", 0.0, 0.8333, 0.1743], ["Si", 0.0, 0.3333, 0.1743], ["C", 1.0, 0.5, 0.1887], ["C", 0.1667, 0.8333, 0.1887], ["C", 0.0, 0.0, 0.1887], ["C", 0.1667, 0.3333, 0.1887], ["C", 0.3333, 0.6667, 0.1887], ["C", 0.3333, 0.1667, 0.1887], ["C", 0.5, 0.5, 0.1887], ["C", 0.6667, 0.8333, 0.1887], ["C", 0.5, 1.0, 0.1887], ["C", 0.6667, 0.3333, 0.1887], ["C", 0.8333, 0.6667, 0.1887], ["C", 0.8333, 0.1667, 0.1887], ["Si", 1.0, 0.5, 0.2324], ["Si", 0.1667, 0.8333, 0.2324], ["Si", 0.0, 0.0, 0.2324], ["Si", 0.1667, 0.3333, 0.2324], ["Si", 0.3333, 0.6667, 0.2324], ["Si", 0.3333, 0.1667, 0.2324], ["Si", 0.5, 0.5, 0.2324], ["Si", 0.6667, 0.8333, 0.2324], ["Si", 0.5, 1.0, 0.2324], ["Si", 0.6667, 0.3333, 0.2324], ["Si", 0.8333, 0.6667, 0.2324], ["Si", 0.8333, 0.1667, 0.2324], ["C", 0.1667, 0.6667, 0.2469], ["C", 0.3333, 0.0, 0.2469], ["C", 0.1667, 0.1667, 0.2469], ["C", 0.3333, 0.5, 0.2469], ["C", 0.5, 0.8333, 0.2469], ["C", 0.5, 0.3333, 0.2469], ["C", 0.6667, 0.6667, 0.2469], ["C", 0.8333, 0.0, 0.2469], ["C", 0.6667, 0.1667, 0.2469], ["C", 0.8333, 0.5, 0.2469], ["C", 0.0, 0.8333, 0.2469], ["C", 0.0, 0.3333, 0.2469], ["H", 0.1667, 0.6667, 0.2716], ["H", 0.3333, 0.0, 0.2716], ["H", 0.1667, 0.1667, 0.2716], ["H", 0.3333, 0.5, 0.2716], ["H", 0.5, 0.8333, 0.2716], ["H", 0.5, 0.3333, 0.2716], ["H", 0.6667, 0.6667, 0.2716], ["H", 0.8333, 0.0, 0.2716], ["H", 0.6667, 0.1667, 0.2716], ["H", 0.8333, 0.5, 0.2716], ["H", 0.0, 0.8333, 0.2716], ["H", 0.0, 0.3333, 0.2716], ["Hf", 0.7822, 0.4988, 0.9247], ["Hf", 0.1708, 0.0485, 0.8669], ["O", 0.6783, 0.348, 0.6702], ["O", 0.8169, 0.5136, 0.7262], ["Hf", 0.29, 0.003, 0.9293], ["O", 0.5023, 0.5247, 0.6713], ["O", 0.2018, 0.4214, 0.809], ["O", 0.618, 0.8961, 0.7733], ["Al", 0.5672, 0.2244, 0.878], ["Hf", 0.4978, 0.7077, 0.7508], ["Hf", 0.2911, 0.6556, 0.8265], ["O", 0.1344, 0.2178, 0.8522], ["O", 0.6601, 0.6858, 0.7279], ["Al", 0.6592, 0.1613, 0.9362], ["Al", 0.0272, 0.077, 0.7404], ["O", 0.1295, 0.8828, 0.8959], ["O", 0.5287, 0.046, 0.8081], ["O", 0.4105, 0.3204, 0.7955], ["Hf", 0.3737, 0.2132, 0.7559], ["O", 0.2091, 0.0185, 0.7777], ["O", 0.0196, 0.4554, 0.7533], ["O", 0.3465, 0.6677, 0.9633], ["O", 0.4879, 0.8183, 0.8358], ["O", 0.5571, 0.7466, 0.9011], ["Al", 0.1514, 0.9976, 0.6847], ["O", 0.6051, 0.0698, 0.8645], ["O", 0.0108, 0.0896, 0.7821], ["O", 0.8804, 0.9687, 0.8984], ["O", 0.3784, 0.0988, 0.8582], ["O", 0.5063, 0.0021, 0.9629], ["O", 0.835, 0.6601, 0.9612], ["O", 0.3125, 0.5519, 0.7295], ["Al", 0.9412, 0.4029, 0.8833], ["O", 0.1778, 0.3406, 0.6695], ["O", 0.1646, 0.3218, 0.9616], ["O", 0.2489, 0.8063, 0.8463], ["O", 0.824, 0.16, 0.6688], ["O", 0.3025, 0.697, 0.7788], ["O", 0.8079, 0.6501, 0.6709], ["Al", 0.0302, 0.9255, 0.7947], ["O", 0.5009, 0.8674, 0.7218], ["Hf", 0.5725, 0.5692, 0.8791], ["Al", 0.5971, 0.366, 0.8102], ["Al", 0.4047, 0.4618, 0.8152], ["O", 0.4979, 0.9858, 0.6713], ["O", 0.7542, 0.6609, 0.9076], ["O", 0.1511, 0.5535, 0.8663], ["Hf", 0.7019, 0.9398, 0.8782], ["O", 0.3148, 0.8149, 0.9096], ["O", 0.6582, 0.0065, 0.9185], ["O", 0.7572, 0.4937, 0.7869], ["Hf", 0.811, 0.6545, 0.7585], ["O", 0.0477, 0.9318, 0.8338], ["O", 0.195, 0.2333, 0.7337], ["Al", 0.3273, 0.3153, 0.9392], ["O", 0.4686, 0.375, 0.7263], ["O", 0.0455, 0.3498, 0.9081], ["O", 0.9965, 0.4812, 0.9613], ["Al", 0.4322, 0.9663, 0.8429], ["O", 0.0199, 0.7642, 0.7682], ["Al", 0.1833, 0.8888, 0.7469], ["Hf", 0.7108, 0.0226, 0.7005], ["O", 0.1916, 0.8607, 0.6708], ["O", 0.3063, 0.16, 0.6715], ["O", 0.2402, 0.1602, 0.9105], ["O", 0.3683, 0.4407, 0.9059], ["O", 0.3759, 0.0269, 0.7381], ["O", 0.0028, 0.9926, 0.6679], ["Hf", 0.476, 0.8181, 0.9338], ["O", 0.9663, 0.5764, 0.8966], ["O", 0.5781, 0.2463, 0.7716], ["O", 0.6059, 0.4022, 0.8945], ["O", 0.9857, 0.9786, 0.9623], ["O", 0.3311, 0.6858, 0.6706], ["Hf", 0.5422, 0.0356, 0.7624], ["O", 0.0925, 0.9589, 0.723], ["O", 0.8616, 0.0186, 0.7236], ["O", 0.473, 0.4596, 0.9614], ["Al", 0.1862, 0.6029, 0.7465], ["O", 0.8273, 0.8095, 0.7882], ["Hf", 0.01, 0.2329, 0.8144], ["O", 0.6776, 0.3254, 0.9605], ["Al", 0.8274, 0.4965, 0.6863], ["O", 0.2101, 0.7559, 0.725], ["O", 0.5596, 0.475, 0.8366], ["O", 0.7879, 0.0311, 0.8317], ["Al", 0.7204, 0.1715, 0.8303], ["O", 0.7763, 0.3067, 0.9068], ["Al", 0.0094, 0.3321, 0.9473], ["Hf", 0.677, 0.8278, 0.8127], ["O", 0.6645, 0.8251, 0.9621], ["O", 0.3305, 0.1681, 0.963], ["Al", 0.6644, 0.6744, 0.687], ["O", 0.38, 0.5427, 0.8505], ["O", 0.6603, 0.2979, 0.8396], ["O", 0.1838, 0.8576, 0.9626], ["O", 0.7096, 0.1656, 0.733], ["Al", 0.3468, 0.8314, 0.6932], ["Hf", 0.8104, 0.3547, 0.7584], ["Hf", 0.8283, 0.8411, 0.9347], ["O", 0.6955, 0.76, 0.8537], ["Al", 0.1541, 0.7275, 0.8847], ["O", 0.8309, 0.242, 0.7943], ["Hf", 0.208, 0.3975, 0.8779], ["Hf", 0.3167, 0.3928, 0.7038], ["O", 0.8385, 0.1854, 0.9614], ["O", 0.5109, 0.6238, 0.792], ["O", 0.4971, 0.1331, 0.915], ["O", 0.9139, 0.295, 0.85], ["O", 0.9845, 0.5148, 0.6702], ["O", 0.6742, 0.8328, 0.6706]]}, "definitions": "The barrier for holes is the channel's valence edge less the insulator's, and that for electrons is the insulator's conduction edge less the channel's. By our own rule, the glass's valence edge passes over one filled level for every 20 anions, which in oxides usually puts it 0.2 to 0.7 eV under the highest, and with nitrogen can put it further. Its conduction edge passes over up to as many empty levels that are spread over fewer than ten atoms.", "run_times": ["r²SCAN and HSE06 on the channel's crystal (8 atoms): 8 s on 16 vCPUs (Intel Xeon).", "melt, quench and vibrations of the glass with PET-MAD, 6 runs (110 atoms): 1,183 to 3,055 s each on 4 vCPUs (AMD EPYC, Intel Xeon).", "r²SCAN relaxation of the glass in the DFT code, 6 runs (110 atoms): 103 to 421 s each on 16 vCPUs (AMD EPYC, Intel Xeon).", "levels of the glass in the DFT code, once with HSE06 and twice with dielectric-dependent PBE0, 6 runs (110 atoms): 289 to 497 s each on 16 vCPUs (AMD EPYC).", "melt and quench of the insulator on the channel with PET-MAD, 10 runs (279 atoms): 923 to 3,108 s each on 16 vCPUs (AMD EPYC, Intel Xeon).", "r²SCAN relaxation of the stack in the DFT code, 10 runs (375 atoms): 205 to 587 s each on 16 vCPUs (AMD EPYC, Intel Xeon)."]}